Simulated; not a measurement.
{"material": "amorphous Si₇₂Ba₂₈ oxide", "family": "silicate glasses and oxynitrides", "design": {"base": "Si", "second": "Ba", "second_percent": 28, "third": null, "third_percent": 0, "fourth": null, "fourth_percent": 0, "nitrogen": 0}, "nominal_atomic_percent": {"Ba": 10.29, "O": 63.24, "Si": 26.47}, "method": "One cell of this glass, which learned potentials quenched from the melt and DFT then relaxed. One cell's values scatter about the glass's. Springs kept the hot anions from pairing. So fast a quench leaves more disorder than a real glass has, and the composition may really crystallise or unmix. VASP then calculated the cells in r²SCAN+rVV10 at one k-point, without spin. A cell counts as relaxed if no force is over 0.15 eV/Å. A learned potential proposes how the ions follow a strain or a field, and directions in which it slides are pinned. That can leave one cell's modulus a fifth too high. The moduli are Voigt's averages, an upper bound. Neighbours are counted within 1.32 times the cation's usual distance to its three nearest anions, and their means are over the cations. The mean bond length averages each kind of bond's median. The formation energy is from the elements' crystals and molecules, whose runs had their own cutoff and k-meshes, with no correction. The electrons' responses are plain r²SCAN's. The spectrum is of independent electrons on a finer mesh, with the empty bands raised by HSE06's shift. Tauc's line is fitted where α is 30,000 to 200,000 per cm, and no gap is given where it ends well below the cells' lowest transitions. The index is at 633 nm, from ε∞ in a finite field, with that spectrum's dispersion.", "check_against_measurements": {"summary": "Against measurements on dense films and bulk glasses of oxides and oxynitrides, this method's mean error, and its root-mean-square error in a change, were: density 1% low and 5% (45 cases); Young's modulus 18% low and 21% (29 cases); index 1% high and 3% (34 cases); dielectric constant κ 3% low and 37% (76 cases); Tauc gap 13% low and 23% (31 cases, and 1 with no value). Over amorphous materials of all sorts, they were 1% high and 2% for 50 bond lengths, and 1% high and 13% for 53 coordination numbers. No formation energy or thermal conductivity was compared.", "properties": {"density": {"bar": "met", "least_change_taken_as_resolved": "12%"}, "Young's modulus": {"bar": "missed, with an error in a change of 21% (23% among films), against a bar of 11% and 64% for predicting no change", "least_change_taken_as_resolved": "26%"}, "refractive index": {"bar": "missed, with an error in a change of 4.1% among films, against a bar of 3.5% and 19% for predicting no change", "least_change_taken_as_resolved": "7%"}, "dielectric constant κ": {"bar": "missed, with an error in a change of 37% (45% among films), against a bar of 15% and 90% for predicting no change", "least_change_taken_as_resolved": "57%"}, "Tauc gap": {"bar": "missed, with an error in a change of 23%, against a bar of 9% and 39% for predicting no change", "least_change_taken_as_resolved": "26%"}, "mean bond length": {"bar": "missed, with an error in a change of 2.7% among films, against a bar of 2% and 22% for predicting no change", "least_change_taken_as_resolved": "4%"}, "mean coordination number": {"bar": "missed, with an error in a change of 13% (15% among films), against a bar of 10% and 69% for predicting no change", "least_change_taken_as_resolved": "17%"}}}, "atoms_in_the_cell": {"Ba": 10, "O": 62, "Si": 26}, "density_g_per_cm3": 3.473, "youngs_modulus_gpa": 59.643, "mean_coordination": 5.111, "mean_bond_length_angstrom": 2.15, "formation_energy_ev_per_atom": -3.097, "static_dielectric_constant": 7.808, "refractive_index": 1.606, "tauc_gap_ev": 6.04, "bulk_modulus_gpa": 42.784, "shear_modulus_gpa": 23.525, "electronic_dielectric_constant": 2.54, "hse06_gap_between_levels_at_gamma_ev": 5.516, "failures": [], "structure_from_the_learned_potential": {"cubic_cell_side_angstrom": 11.493, "positions_angstrom": {"Ba": [[6.49, 7.71, 8.166], [9.183, 8.362, 0.545], [8.249, 1.748, 6.284], [4.591, 8.456, 4.317], [0.228, 0.211, 5.31], [1.772, 4.09, 2.828], [2.602, 9.58, 8.562], [5.728, 1.973, 10.725], [5.227, 1.007, 3.822], [8.465, 3.635, 2.355]], "O": [[0.512, 5.138, 5.364], [4.861, 4.1, 6.843], [8.609, 9.87, 9.229], [6.095, 4.427, 4.549], [1.891, 10.193, 0.886], [8.876, 8.98, 4.295], [1.935, 1.303, 9.954], [4.278, 5.411, 0.274], [1.68, 6.819, 1.418], [11.067, 4.249, 1.301], [5.071, 7.903, 1.046], [0.395, 2.764, 8.275], [1.947, 5.603, 10.579], [8.427, 10.466, 2.11], [6.697, 6.442, 11.318], [1.741, 7.762, 3.936], [0.005, 8.686, 2.112], [9.019, 5.514, 0.249], [2.982, 2.56, 7.908], [7.147, 2.806, 8.687], [0.112, 11.241, 2.433], [0.78, 1.757, 0.829], [1.307, 7.318, 6.603], [0.058, 2.133, 3.369], [4.448, 3.351, 2.791], [4.632, 8.175, 9.866], [7.877, 5.348, 9.336], [11.187, 6.561, 11.289], [1.596, 8.247, 10.468], [5.799, 0.806, 6.53], [7.982, 0.121, 11.209], [3.798, 5.751, 3.771], [7.08, 3.819, 0.014], [5.611, 6.607, 6.114], [8.835, 0.188, 4.411], [9.905, 6.793, 5.431], [3.816, 10.681, 2.709], [2.81, 3.296, 11.423], [4.006, 4.455, 9.331], [11.314, 9.016, 5.215], [1.493, 0.406, 7.537], [9.47, 3.75, 7.887], [6.359, 11.303, 9.093], [2.489, 5.059, 7.176], [7.353, 4.762, 6.849], [4.374, 10.259, 0.076], [5.957, 5.625, 2.257], [10.681, 4.189, 10.156], [9.702, 1.309, 1.466], [6.731, 9.34, 10.925], [9.62, 4.389, 4.379], [11.199, 6.31, 3.201], [6.545, 10.207, 3.987], [4.959, 9.782, 7.365], [10.756, 10.156, 0.123], [0.03, 5.386, 7.957], [2.354, 9.578, 5.744], [9.405, 8.746, 6.992], [7.464, 10.342, 6.98], [7.099, 1.333, 1.846], [9.871, 11.427, 7.29], [3.285, 0.936, 0.73]], "Si": [[2.131, 1.8, 11.47], [9.821, 8.391, 5.458], [7.42, 10.581, 10.099], [3.335, 10.831, 1.22], [10.605, 5.042, 0.041], [0.323, 10.093, 1.272], [3.58, 4.044, 7.788], [1.351, 8.433, 5.391], [8.112, 10.391, 3.797], [4.959, 4.76, 3.346], [10.914, 4.014, 8.581], [5.992, 10.986, 7.389], [7.641, 5.161, 10.942], [3.253, 4.719, 10.748], [5.456, 6.322, 0.888], [1.084, 5.718, 6.779], [11.253, 1.307, 2.054], [8.957, 10.196, 7.618], [10.592, 5.583, 4.585], [1.298, 6.953, 11.256], [8.306, 0.424, 1.337], [0.798, 7.396, 2.662], [5.126, 8.876, 11.183], [1.656, 1.713, 8.379], [7.893, 4.112, 8.247], [5.939, 5.057, 6.055]]}}, "structure_relaxed_by_dft": {"cubic_cell_side_angstrom": 11.396, "positions_angstrom": {"Ba": [[6.506, 7.653, 8.154], [9.003, 8.211, 0.699], [8.198, 1.722, 6.116], [4.577, 8.435, 4.392], [0.272, 0.192, 5.197], [1.769, 4.111, 2.788], [2.592, 9.536, 8.464], [5.542, 1.933, 10.485], [5.06, 1.001, 3.804], [8.242, 3.645, 2.38]], "O": [[0.503, 5.066, 5.347], [4.908, 4.134, 6.786], [8.537, 9.839, 9.135], [6.121, 4.373, 4.473], [1.833, 10.076, 0.804], [8.733, 8.805, 4.19], [2.039, 1.148, 9.864], [4.137, 5.436, 0.348], [1.614, 6.743, 1.402], [10.92, 4.206, 1.368], [5.044, 7.885, 1.06], [0.546, 2.757, 8.302], [1.831, 5.471, 10.505], [8.326, 10.397, 2.075], [6.579, 6.38, 11.147], [1.713, 7.661, 3.914], [11.356, 8.625, 2.114], [8.86, 5.404, 0.283], [3.139, 2.562, 7.978], [7.118, 2.705, 8.574], [0.08, 11.179, 2.314], [0.701, 1.798, 0.696], [1.294, 7.258, 6.578], [0.157, 2.125, 3.303], [4.381, 3.362, 2.768], [4.584, 8.163, 9.778], [7.843, 5.241, 9.234], [11.009, 6.499, 11.214], [1.574, 8.127, 10.329], [5.646, 0.861, 6.47], [7.838, 0.21, 11.108], [3.825, 5.768, 3.803], [6.876, 3.754, 11.376], [5.758, 6.589, 6.037], [8.95, 0.088, 4.381], [9.754, 6.668, 5.43], [3.68, 10.5, 2.745], [2.853, 3.222, 11.23], [4.054, 4.586, 9.265], [11.166, 8.894, 5.159], [1.648, 0.465, 7.356], [9.476, 3.604, 7.826], [6.226, 11.157, 9.001], [2.498, 5.0, 7.114], [7.423, 4.646, 6.736], [4.35, 10.241, 0.107], [5.943, 5.596, 2.22], [10.561, 4.1, 10.124], [9.571, 1.368, 1.452], [6.7, 9.274, 10.859], [9.536, 4.235, 4.394], [11.042, 6.25, 3.208], [6.505, 10.23, 4.018], [5.014, 9.631, 7.163], [10.568, 9.986, 0.067], [0.047, 5.338, 7.951], [2.294, 9.522, 5.694], [9.234, 8.689, 6.91], [7.492, 10.508, 6.882], [6.988, 1.338, 1.928], [9.953, 11.337, 7.244], [3.194, 0.94, 0.86]], "Si": [[2.116, 1.758, 11.359], [9.671, 8.272, 5.396], [7.348, 10.526, 10.011], [3.25, 10.714, 1.246], [10.459, 4.969, 0.089], [0.258, 9.992, 1.197], [3.646, 4.07, 7.748], [1.311, 8.354, 5.352], [8.073, 10.298, 3.761], [4.941, 4.752, 3.326], [10.882, 3.939, 8.565], [5.941, 10.924, 7.272], [7.51, 5.069, 10.823], [3.216, 4.707, 10.656], [5.384, 6.302, 0.877], [1.082, 5.66, 6.754], [11.142, 1.354, 1.977], [8.941, 10.18, 7.549], [10.469, 5.471, 4.582], [1.224, 6.864, 11.145], [8.184, 0.467, 1.333], [0.745, 7.328, 2.652], [5.086, 8.853, 11.101], [1.785, 1.688, 8.315], [7.903, 3.997, 8.153], [6.021, 5.027, 5.976]]}}, "run_times": ["melt and quench on the learned potential PET-MAD-S 1.6 (with VASP's single points, to correct its pressure), 6 runs (98 to 100 atoms): 3,159 to 8,072 s each on 4 vCPUs (AMD EPYC, Intel Xeon).", "r²SCAN+rVV10 relaxation in VASP, 6 runs (98 to 100 atoms): 298 to 670 s each on 16 vCPUs (AMD EPYC, Intel Xeon).", "r²SCAN response to a field in VASP, 4 runs (98 atoms): 620 to 1,410 s each on 16 vCPUs (AMD EPYC).", "r²SCAN+rVV10 force constants in VASP, 4 runs (98 atoms): 402 to 531 s each on 16 vCPUs (AMD EPYC, Intel Xeon).", "r²SCAN+rVV10 elastic constants in VASP, 6 runs (98 to 100 atoms): 745 to 1,050 s each on 16 vCPUs (AMD EPYC, Intel Xeon).", "HSE06 levels in VASP, 4 runs (98 atoms): 146 to 224 s each on 16 vCPUs (AMD EPYC, Intel Xeon).", "r²SCAN optical spectrum in VASP, 4 runs (98 atoms): 459 to 908 s each on 16 vCPUs (AMD EPYC)."]}